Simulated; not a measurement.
{"formula": "MgMn8Si10O30", "space_group": "P1", "property": "refractive index and optical absorption", "method": {"name": "r²SCAN+U by independent particles, moved to HSE06's gap, without excitons, local fields, phonons or spin–orbit coupling", "program": "dft", "known_error": "We have no test on magnets, and in our tests on 54 other crystals with direct gaps over 1.2 eV, it missed the refractive index measured below the gap by 3% on average."}, "notes": ["HSE06 can hold up moments and open a false gap in a compound that is really a metal, as many with one d electron or a mixed valence are.", "The onsets share the error of HSE06's gap. In our tests on 44 magnetic insulators of 3d metals, HSE06 missed the measured gap, mostly an edge of absorption, by 0.7 eV on average, and was usually too wide.", "Coordinates of k are in the reciprocal axes of the conventional cell.", "The remaining notes are on the crystal's structure and ground state.", "In our tests on oxides of divalent Mn or Ni, the gap in r²SCAN with a U was mostly too narrow, by up to 1.8 eV.", "r²SCAN+U can choose the wrong magnetic order, or give one to a crystal that really has none."], "caution": "Some of these results are doubtful; see the notes after them.", "values": {"refractive_index_at_long_wavelengths": 1.74, "electronic_permittivity": 3.02, "refractive_index_at_589_nm": 1.8, "refractive_index_at_589_nm_by_polarisation": {"at 45° from c": 1.76, "at 40° from a": 1.78, "at 29° from b": 1.85}, "birefringence_at_long_wavelengths": 0.048, "birefringence_at_589_nm": 0.088, "abbe_number": null, "onset_of_direct_absorption_at_1_per_μm_eV": 2.33, "onset_above_band_gap_eV": 0.6, "onset_of_direct_absorption_at_10_per_μm_eV": 6.33, "direct_absorption_at_589_nm_per_μm": 0, "efficiency_of_an_ideal_solar_cell_0.5_μm_thick_by_direct_absorption_percent": 11.7}, "structure": {"cell": {"a": 6.704, "b": 7.435, "c": 11.928, "alpha": 106.17, "beta": 94.16, "gamma": 94.77}, "sites": [["Mg", "1a", -0.0051, 0.0118, 0.0055], ["Mn", "1a", 0.1184, 0.2435, 0.2777], ["Mn", "1a", 0.1393, 0.4562, 0.5699], ["Mn", "1a", 0.1847, 0.6613, 0.854], ["Mn", "1a", 0.3084, 0.8526, 0.1567], ["Mn", "1a", 0.3697, 0.0746, 0.47], ["Mn", "1a", 0.4482, 0.2988, 0.7527], ["Mn", "1a", 0.5158, 0.4838, 0.0359], ["Mn", "1a", 0.5921, 0.7044, 0.336], ["Si", "1a", 0.0376, 0.4154, 0.0369], ["Si", "1a", 0.1159, 0.7011, 0.3843], ["Si", "1a", 0.1623, 0.9056, 0.6498], ["Si", "1a", 0.4743, 0.0521, 0.9582], ["Si", "1a", 0.5825, 0.2372, 0.2189], ["Si", "1a", 0.6262, 0.5047, 0.5585], ["Si", "1a", 0.6843, 0.712, 0.8232], ["Si", "1a", 0.8255, 0.1625, 0.4247], ["Si", "1a", 0.8519, 0.7488, 0.1722], ["Si", "1a", 0.9451, 0.2326, 0.7714], ["O", "1a", 0.0641, 0.1478, 0.4338], ["O", "1a", 0.0749, 0.2791, 0.1165], ["O", "1a", 0.0801, 0.8356, 0.5112], ["O", "1a", 0.1407, 0.4991, 0.3993], ["O", "1a", 0.1383, 0.3671, 0.747], ["O", "1a", 0.2035, 0.7247, 0.6931], ["O", "1a", 0.2232, 0.5679, 0.0344], ["O", "1a", 0.278, 0.9329, 0.9841], ["O", "1a", 0.3011, 0.7943, 0.3314], ["O", "1a", 0.3578, 0.0549, 0.6518], ["O", "1a", 0.3933, 0.1321, 0.2601], ["O", "1a", 0.4303, 0.3682, 0.5688], ["O", "1a", 0.4258, 0.2308, 0.9149], ["O", "1a", 0.5143, 0.5612, 0.854], ["O", "1a", 0.548, 0.4505, 0.2197], ["O", "1a", 0.5918, 0.6177, 0.464], ["O", "1a", 0.6237, 0.127, 0.0826], ["O", "1a", 0.6142, 0.7749, 0.183], ["O", "1a", 0.5974, 0.917, 0.8641], ["O", "1a", 0.6642, 0.9932, 0.4298], ["O", "1a", 0.7031, 0.6531, 0.6842], ["O", "1a", 0.7284, 0.2815, 0.7346], ["O", "1a", 0.7826, 0.2168, 0.299], ["O", "1a", 0.8071, 0.3652, 0.5244], ["O", "1a", 0.8471, 0.5433, 0.0714], ["O", "1a", 0.9016, 0.7495, 0.8965], ["O", "1a", 0.9153, 0.706, 0.2969], ["O", "1a", 0.9621, 0.2542, 0.9137], ["O", "1a", 0.9969, 0.9125, 0.1496], ["O", "1a", 0.9878, 0.0156, 0.7179]], "relaxed_in": "r²SCAN+U (U = 1.7 eV on Mn)", "starting_structure": "a calculated one from the Materials Project"}, "ground_state": {"method": "r²SCAN+U", "program": "dft", "energy_above_hull_meV_per_atom": 46, "magnetic_order": "ferrimagnetic", "kind_of_order_is_decided_in_this_method": false}, "notes_on_the_results": {"notes": ["Every transition is moved up by 1.33 eV, which makes the least direct gap 1.81 eV, as in HSE06. The band gap in HSE06 is 1.73 eV, and without phonons nothing is absorbed between the two.", "The transition across r²SCAN+U's least direct gap, at the zone-boundary point k = (0.5, −0.5, 0.5), is forbidden or nearly so: its Kane energy 2|p|²/m is under 0.01 eV. No transition at that point up to 3.0 eV higher has a mean Kane energy of 1 eV.", "Direct absorption that is under 1 per μm, but can still matter in a thick piece, begins at the least direct gap of 1.81 eV.", "Some polarisation reaches 1 per μm at 2.21 eV, and at 2.61 eV all of them do, a spread of 0.40 eV. The first polarisation lies at 15° from b and the last at 27° from c, 65° apart. In between, the strongest absorption falls back to 0.77 per μm, at 2.30 eV.", "Up to 9 eV, the mean ε₂, smoothed by 0.1 eV, has peaks of 0.41 at 2.7 eV, 0.39 at 3.2 eV and 0.91 at 6.7 eV.", "The mean index rises by 0.0656 from 656 to 486 nm, for an Abbe number of 12.2, which doesn't count, since the crystal absorbs at or near those wavelengths.", "Sunlight (AM1.5G) offers 21.6 mA/cm² above the band gap of 1.73 eV, of which a film 500 nm thick on a mirror, with no reflection at its front, absorbs 9.0 by direct transitions. With only the radiative loss of a perfect absorber with that gap, a film's efficiency would be 11.7%. That is as uncertain as the absorption near the edge.", "The shift exceeds the gap that it corrects, so the strength of the absorption near the edge is uncertain. Where that absorption is strong, the index is uncertain too, even at long wavelengths. In a magnet one shift for all transitions is crude, and those within an ion's own shell, which colour many such crystals, are missing.", "The remaining notes are on the crystal's structure and ground state.", "The magnetic order is undecided, since the lowest states are too close to rank with confidence.", "The gap depends on the order: in r²SCAN+U and on the same k-points, another state, with opposed spins and no net moment, has a gap that is 0.08 eV wider."]}, "run_times": {"this_property": ["HSE06 single point with band energies (49 atoms, 18 k-points, bands at 6 k-points, spin-polarised): 2.0 min on 32 vCPUs (AMD EPYC).", "r²SCAN+U single point with independent-particle optics (49 atoms, 96 k-points, 350 bands, k·p interpolation between the k-points, spin-polarised): 9.8 min on 16 vCPUs (AMD EPYC).", "r²SCAN+U single point with independent-particle optics (49 atoms, 96 k-points, 1 k-point for the optics, 95 empty bands, spin-polarised): 15 min on 16 vCPUs (AMD EPYC).", "Together these used 7.6 vCPU-hours."]}}